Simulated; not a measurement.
{"formula": "Na3Dy3HfS8", "space_group": "R-3m", "property": "band gap", "method": {"name": "HSE06, without phonons or spin–orbit coupling, but for the values that name the coupling", "program": "our DFT code", "known_error": "In our tests on six semiconductors with 4f electrons in the core, HSE06's gap was narrower than the measured one, mostly an edge of absorption, by 0.35 eV on average and by up to 0.6."}, "notes": ["Real 4f levels can lie within the gap, and absorb light below it.", "The remaining notes are on the crystal's structure and ground state.", "Dy is calculated as trivalent, with its 4f electrons held in the core, so their moment and levels are left out. Its PAW file is pslibrary's, regenerated with an added f projector that was set by agreement with VASP.", "The ground state's values with spin–orbit coupling are our DFT code's without it, plus the changes that VASP finds in r²SCAN, since our DFT code can't add it with our PAW files that hold 4f electrons in the core."], "structure": {"cell": {"a": 7.821, "c": 19.986}, "sites": [["Na", "9d", 0.5, 0, 0.5], ["Dy", "9e", 0.5, 0, 0], ["Hf", "3a", 0, 0, 0], ["S", "6c", 0, 0, 0.2572], ["S", "18h", 0.1572, 0.8428, 0.0725]], "relaxed_in": "r²SCAN", "starting_structure": "a calculated one from the Alexandria database"}, "values": {"band_gap_eV": 2.85, "gap_type": "direct", "valence_top_at": "Γ", "conduction_bottom_at": "Γ", "least_direct_gap_eV": 2.85, "band_gap_with_spin_orbit_eV": 2.78, "least_direct_gap_with_spin_orbit_eV": 2.78}, "ground_state": {"method": "r²SCAN", "program": "our DFT code", "energy_above_hull_meV_per_atom": 0, "band_gap_eV": 2.31, "band_gap_with_spin_orbit_eV": 2.24, "magnetic_order_without_4f_moments": "none"}, "notes_on_the_results": {"notes": ["The gap with spin–orbit coupling is HSE06's, less the 0.07 eV that the coupling takes from the gap in VASP's r²SCAN on this structure. That is only an estimate. The least direct gap with it is estimated in the same way. The coupling can't be added in our DFT code, since our PAW files with 4f electrons in the core are only scalar-relativistic."]}, "run_times": {"this_property": ["Our DFT code, HSE06 single point with band energies (15 atoms, 3×3×3 k-mesh, bands at 3 k-points): 85 s on 16 vCPUs (Intel Xeon)."]}}